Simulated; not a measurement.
{"material": "amorphous Si₀.₆Mg₀.₄O₁.₆ on Si", "family": "amorphous insulators on silicon, germanium and other cubic channels", "design": {"channel": "Si", "host": "Si", "guest": "Mg", "share": 0.4, "nitrogen": 0}, "what": "one periodic stack of amorphous Si₀.₆Mg₀.₄O₁.₆ and Si(001), with two interfaces", "formula": "Mg20O96Si118", "method": "A stack is periodic, with two abrupt interfaces on Si(001), and has no native oxide, interlayer, hydrogen or fixed charge. The insulator has just enough extra anions to take the electrons of the faces' cut bonds. The insulator was melted and quenched between the faces by the learned potential PET-MAD, with every mass set to 25 u, under restraints that keep the channel whole, its back bonds free of anions, the anions apart and the film unpolarised. Then r²SCAN relaxed it for up to about eight steps at one k-point, with the channel's inner planes held, and lined up the two sides by the potentials at their atoms. The insulator's edges are medians over 6 cells of the glass alone, which PET-MAD quenched and r²SCAN relaxed. They are from PBE0 with 1/ε∞ of exact exchange, in one snapshot of PET-MAD's zero-point and 300 K vibrations. The channel's edges are HSE06's at r²SCAN's lattice, with the valence edge raised as spin–orbit coupling raises r²SCAN's. The code is our DFT code, but for the channel's lattice and spin–orbit shift and the glass's ε∞, which are VASP's.", "check_against_measurements": {"summary": "This method failed its check, against internal photoemission from one group on 12 channels and photoemission from seven groups on silicon. Between channels, a change in the insulator's conduction edge over the channel's valence edge was 0.68 eV off (root mean square), where 0.5 was allowed and predicting no change gives 0.70. A change of insulator was 0.69 eV off for electrons, against 0.64, and 0.87 for holes, against 0.92. Without silica, both were about twice as far off as predicting no change. Against internal photoemission, the conduction edges of insulators other than silica lay 0.5 eV too low on silicon, on average, and 0.5 eV too high on germanium. Barriers for holes were 0.7 eV too high on average, and Al₂O₃'s and HfO₂'s on silicon 0.9 to 2.3 eV too high. Nine of the alloy channels weren't compared, SiGe among them. The channel's gap, which the barrier for electrons subtracts, is unchecked, as are the density, the permittivity and the bonds.", "properties": {}}, "caveats": ["The potential feels no long-range field, and it sets where the ions near the interface end up, and so the interface's dipole. Melting eight pairs again in r²SCAN moved their mean barriers by up to 0.7 eV, and the standard errors leave that out.", "A stack has a gap if r²SCAN gives it over 0.3 eV at its one k-point. The others are averaged in, and the mean is unsound if they are the majority.", "By our own rule, a cell is partly crystallised if its cations' strongest Bragg peak is over half a perfect crystal's. Glassy ones have 0.15 to 0.4 of it, and some lie between.", "The hybrid's gaps of these glasses can miss those of real films by about 2 eV either way. Silica's is 9.9 eV against a measured 8.9 (Afanas'ev and Stesmans, 2000)."], "against_photoemission": "This very pair wasn't compared. In the check's Si₀.₆Hf₀.₄O₂ on Si, the insulator's conduction edge over the channel's valence edge is 0.28 eV above one group's measured value, and the barrier for holes is 1.22 eV above one group's measured value. In the check's SiO₂ on Si, the insulator's conduction edge over the channel's valence edge is 0.11 eV below the median of 3 series of measurements (whose values span 0.2 eV), and the barrier for holes is 1.13 eV above the median of 5 series of measurements (whose values span 0.5 eV). This design may miss by another amount.", "this_stack": {"electron_barrier_ev": 1.544, "hole_barrier_ev": 5.343, "r2scan_gap_at_one_k_point_ev": 0.669}, "mean_of_all_stacks": {"electron_barrier_ev": 2.216, "hole_barrier_ev": 4.671, "percent_with_a_gap": 100.0}, "partly_crystallised": false, "strongest_bragg_peak_of_the_cations": 0.19, "mean_atom_of_the_channel_faces": {"bonds_to_insulator_anions": 1.938, "bonds_to_insulator_cations": 0.0, "bonds_along_the_face": 0.0, "share_with_under_four_bonds": 0.062}, "largest_force_left_ev_angstrom": 0.093, "quench_ps": 13.8, "structure_from_learned_potential": {"lattice_angstrom": [[10.88, 0.0, 0.0], [0.0, 10.88, 0.0], [0.0, 0.0, 32.521]], "sites_fractional": [["Si", 0.018, 0.0171, 0.4268], ["Si", 0.2171, 0.2349, 0.4238], ["Si", 0.9861, 0.4731, 0.4223], ["Si", 0.2807, 0.7647, 0.4213], ["Si", 0.4868, 0.9695, 0.4143], ["Si", 0.7823, 0.2826, 0.4033], ["Si", 0.5066, 0.5288, 0.4172], ["Si", 0.7215, 0.7253, 0.4241], ["Si", 0.1209, 0.3706, 0.3764], ["Si", 0.3702, 0.1263, 0.3813], ["Si", 0.1265, 0.8748, 0.3823], ["Si", 0.376, 0.633, 0.3727], ["Si", 0.6155, 0.3825, 0.3758], ["Si", 0.8826, 0.1142, 0.377], ["Si", 0.6282, 0.8632, 0.3751], ["Si", 0.8763, 0.6242, 0.3828], ["Si", 0.9991, 0.2484, 0.3338], ["Si", 0.2479, 0.9999, 0.3371], ["Si", 1.0, 0.7505, 0.3385], ["Si", 0.2484, 0.4985, 0.3353], ["Si", 0.4953, 0.2466, 0.3362], ["Si", 0.7492, 0.9975, 0.3353], ["Si", 0.5023, 0.7502, 0.3317], ["Si", 0.7544, 0.5047, 0.3359], ["Si", 0.125, 0.125, 0.2927], ["Si", 0.375, 0.375, 0.2927], ["Si", 0.125, 0.625, 0.2927], ["Si", 0.375, 0.875, 0.2927], ["Si", 0.625, 0.125, 0.2927], ["Si", 0.875, 0.375, 0.2927], ["Si", 0.625, 0.625, 0.2927], ["Si", 0.875, 0.875, 0.2927], ["Si", 0.0, 0.0, 0.2509], ["Si", 0.25, 0.25, 0.2509], ["Si", 0.0, 0.5, 0.2509], ["Si", 0.25, 0.75, 0.2509], ["Si", 0.5, 0.0, 0.2509], ["Si", 0.75, 0.25, 0.2509], ["Si", 0.5, 0.5, 0.2509], ["Si", 0.75, 0.75, 0.2509], ["Si", 0.125, 0.375, 0.2091], ["Si", 0.375, 0.125, 0.2091], ["Si", 0.125, 0.875, 0.2091], ["Si", 0.375, 0.625, 0.2091], ["Si", 0.625, 0.375, 0.2091], ["Si", 0.875, 0.125, 0.2091], ["Si", 0.625, 0.875, 0.2091], ["Si", 0.875, 0.625, 0.2091], ["Si", 0.0, 0.25, 0.1673], ["Si", 0.25, 0.0, 0.1673], ["Si", 0.0, 0.75, 0.1673], ["Si", 0.25, 0.5, 0.1673], ["Si", 0.5, 0.25, 0.1673], ["Si", 0.75, 0.0, 0.1673], ["Si", 0.5, 0.75, 0.1673], ["Si", 0.75, 0.5, 0.1673], ["Si", 0.125, 0.125, 0.1255], ["Si", 0.375, 0.375, 0.1255], ["Si", 0.125, 0.625, 0.1255], ["Si", 0.375, 0.875, 0.1255], ["Si", 0.625, 0.125, 0.1255], ["Si", 0.875, 0.375, 0.1255], ["Si", 0.625, 0.625, 0.1255], ["Si", 0.875, 0.875, 0.1255], ["Si", 0.0004, 0.0063, 0.0847], ["Si", 0.2505, 0.2478, 0.0816], ["Si", 0.0049, 0.4973, 0.0844], ["Si", 0.2529, 0.7472, 0.0841], ["Si", 0.492, 0.0118, 0.084], ["Si", 0.7428, 0.2572, 0.0828], ["Si", 0.5033, 0.502, 0.0818], ["Si", 0.7465, 0.7494, 0.085], ["Si", 0.1258, 0.374, 0.0403], ["Si", 0.3779, 0.1335, 0.0351], ["Si", 0.1339, 0.8824, 0.0456], ["Si", 0.382, 0.6314, 0.0403], ["Si", 0.6278, 0.3836, 0.0357], ["Si", 0.8755, 0.1365, 0.0446], ["Si", 0.6194, 0.8836, 0.0478], ["Si", 0.8787, 0.6241, 0.0454], ["Si", 0.9765, 0.2714, 0.9988], ["Si", 0.2695, 0.9771, 0.9986], ["Si", 0.977, 0.7833, 0.0113], ["Si", 0.2676, 0.4893, 0.0017], ["Si", 0.4801, 0.287, 0.9909], ["Si", 0.7616, 0.9916, 0.0092], ["Si", 0.4887, 0.7868, 0.0017], ["Si", 0.7853, 0.4918, 0.9981], ["O", 0.6793, 0.2754, 0.5583], ["O", 0.2611, 0.7792, 0.8286], ["O", 0.1053, 0.631, 0.6637], ["Si", 0.8621, 0.1242, 0.7669], ["Si", 0.5555, 0.0468, 0.4984], ["O", 0.1045, 0.3682, 0.8296], ["O", 0.2847, 0.5122, 0.5383], ["O", 0.7166, 0.7703, 0.627], ["O", 0.9683, 0.8104, 0.6204], ["Si", 0.4591, 0.0258, 0.7633], ["O", 0.4398, 0.2515, 0.6629], ["O", 0.8705, 0.3705, 0.4303], ["O", 0.3419, 0.0934, 0.6094], ["O", 0.8675, 0.8829, 0.0035], ["O", 0.1339, 0.519, 0.885], ["O", 0.3146, 0.762, 0.5408], ["O", 0.2517, 0.6662, 0.7539], ["Si", 0.4903, 0.9943, 0.8629], ["Mg", 0.7193, 0.9229, 0.822], ["O", 0.7236, 0.064, 0.6709], ["Si", 0.0781, 0.0791, 0.9316], ["Si", 0.0747, 0.2284, 0.6707], ["O", 0.4602, 0.1659, 0.7451], ["O", 0.636, 0.9814, 0.8719], ["O", 0.5126, 0.7314, 0.6753], ["O", 0.6939, 0.6941, 0.7231], ["Mg", 0.7088, 0.672, 0.5185], ["O", 0.0464, 0.3858, 0.7541], ["Si", 0.6336, 0.4156, 0.5526], ["Mg", 0.298, 0.3355, 0.8296], ["Si", 0.8216, 0.631, 0.7381], ["Si", 0.9516, 0.8232, 0.9235], ["O", 0.2234, 0.2198, 0.7843], ["Si", 0.6903, 0.1301, 0.567], ["O", 0.1884, 0.0152, 0.9582], ["Si", 0.4892, 0.2463, 0.895], ["Si", 0.3665, 0.7436, 0.8623], ["O", 0.9477, 0.973, 0.4665], ["O", 0.8004, 0.8035, 0.9257], ["O", 0.6613, 0.5181, 0.835], ["O", 0.3774, 0.5946, 0.5971], ["O", 0.4956, 0.1755, 0.5035], ["O", 0.822, 0.7823, 0.5522], ["Si", 0.6155, 0.659, 0.8434], ["Si", 0.74, 0.2059, 0.8436], ["Si", 0.3325, 0.234, 0.6267], ["O", 0.881, 0.3817, 0.9841], ["Si", 0.3416, 0.5391, 0.7539], ["O", 0.384, 0.8729, 0.4325], ["O", 0.6909, 0.7544, 0.8173], ["O", 0.2086, 0.547, 0.9614], ["O", 0.6315, 0.6673, 0.8931], ["Mg", 0.8864, 0.3832, 0.7291], ["O", 0.5563, 0.7156, 0.5488], ["O", 0.058, 0.503, 0.4627], ["Mg", 0.4239, 0.3199, 0.4843], ["Si", 0.4075, 0.4616, 0.5706], ["O", 0.6937, 0.0453, 0.5244], ["O", 0.961, 0.1418, 0.6559], ["O", 0.9058, 0.9148, 0.8224], ["Si", 0.0427, 0.677, 0.6233], ["Si", 0.7929, 0.4738, 0.8199], ["O", 0.9926, 0.1654, 0.7938], ["O", 0.8236, 0.2222, 0.7345], ["O", 0.0107, 0.3645, 0.6752], ["O", 0.1004, 0.8548, 0.7761], ["O", 0.611, 0.2478, 0.8645], ["O", 0.7506, 0.5769, 0.9578], ["O", 0.8313, 0.1418, 0.8758], ["Mg", 0.9789, 0.062, 0.8515], ["Mg", 0.5858, 0.3653, 0.6474], ["O", 0.0267, 0.1944, 0.959], ["O", 0.0179, 0.7522, 0.9633], ["O", 0.2857, 0.4489, 0.718], ["O", 0.0313, 0.7704, 0.8878], ["O", 0.6166, 0.6188, 0.4353], ["Mg", 0.8336, 0.9033, 0.5033], ["O", 0.1901, 0.2511, 0.6393], ["O", 0.763, 0.2993, 0.6475], ["O", 0.7305, 0.5062, 0.5352], ["Mg", 0.5611, 0.1158, 0.6955], ["O", 0.9047, 0.6057, 0.6109], ["O", 0.4306, 0.1114, 0.8864], ["O", 0.1339, 0.6635, 0.5837], ["O", 0.4175, 0.8755, 0.878], ["O", 0.8088, 0.1093, 0.5959], ["O", 0.7531, 0.7746, 0.4701], ["O", 0.7049, 0.045, 0.9682], ["Mg", 0.6648, 0.8822, 0.6736], ["O", 0.3428, 0.4675, 0.796], ["O", 0.6155, 0.5043, 0.6802], ["Si", 0.2661, 0.6413, 0.5642], ["Mg", 0.1435, 0.6667, 0.9205], ["Si", 0.1775, 0.7267, 0.7926], ["Mg", 0.1133, 0.4986, 0.7029], ["Si", 0.6926, 0.6985, 0.9358], ["O", 0.5835, 0.7498, 0.9648], ["O", 0.9103, 0.5147, 0.8468], ["O", 0.5724, 0.0838, 0.5933], ["O", 0.3189, 0.6671, 0.9007], ["O", 0.3572, 0.3383, 0.5925], ["O", 0.5646, 0.4641, 0.5965], ["O", 0.387, 0.3487, 0.8825], ["O", 0.7951, 0.3252, 0.8201], ["Si", 0.9485, 0.8692, 0.7776], ["Si", 0.8143, 0.1547, 0.6448], ["O", 0.4693, 0.6697, 0.8362], ["O", 0.7503, 0.1054, 0.8025], ["O", 0.4758, 0.5965, 0.7414], ["O", 0.4253, 0.4713, 0.4529], ["O", 0.2473, 0.6809, 0.4589], ["Si", 0.0598, 0.5112, 0.8435], ["Mg", 0.7601, 0.0177, 0.9148], ["O", 0.3713, 0.3909, 0.9818], ["O", 0.8996, 0.7436, 0.7573], ["O", 0.4806, 0.0139, 0.8126], ["O", 0.3771, 0.8778, 0.9853], ["O", 0.5633, 0.9527, 0.7362], ["O", 0.8082, 0.5159, 0.7715], ["Mg", 0.2353, 0.5071, 0.4725], ["Mg", 0.3001, 0.4873, 0.9111], ["Si", 0.8409, 0.7511, 0.6002], ["O", 0.4759, 0.9345, 0.5176], ["O", 0.5263, 0.2572, 0.9436], ["Mg", 0.8705, 0.4611, 0.6476], ["O", 0.4886, 0.9779, 0.662], ["O", 0.0885, 0.6182, 0.8093], ["O", 0.33, 0.9602, 0.7477], ["O", 0.2565, 0.3087, 0.4645], ["Mg", 0.1721, 0.0446, 0.7536], ["O", 0.9578, 0.9763, 0.9273], ["Mg", 0.4202, 0.8605, 0.705], ["Si", 0.5713, 0.6222, 0.7044], ["Si", 0.4516, 0.8187, 0.5462], ["O", 0.8848, 0.5504, 0.7022], ["Mg", 0.3159, 0.2688, 0.727], ["O", 0.5831, 0.0119, 0.4511], ["Mg", 0.5484, 0.6834, 0.6127], ["Si", 0.4616, 0.0064, 0.6139], ["O", 0.1117, 0.1096, 0.8856], ["O", 0.4492, 0.8694, 0.5946], ["Si", 0.089, 0.2881, 0.7871], ["O", 0.9098, 0.9896, 0.7488], ["O", 0.4946, 0.4184, 0.5307], ["O", 0.1193, 0.1256, 0.4359], ["O", 0.1468, 0.1703, 0.7104]]}, "structure_after_r2scan": {"lattice_angstrom": [[10.88, 0.0, 0.0], [0.0, 10.88, 0.0], [0.0, 0.0, 32.521]], "sites_fractional": [["Si", 0.0163, 0.0156, 0.4238], ["Si", 0.2139, 0.2324, 0.4211], ["Si", 0.9859, 0.4739, 0.4204], ["Si", 0.281, 0.763, 0.4194], ["Si", 0.4837, 0.9695, 0.4115], ["Si", 0.7832, 0.2839, 0.4021], ["Si", 0.507, 0.5248, 0.4148], ["Si", 0.7172, 0.7245, 0.4213], ["Si", 0.1195, 0.3706, 0.3751], ["Si", 0.3686, 0.127, 0.3801], ["Si", 0.1254, 0.8726, 0.3819], ["Si", 0.375, 0.631, 0.3718], ["Si", 0.6153, 0.38, 0.3747], ["Si", 0.8798, 0.1141, 0.3761], ["Si", 0.6259, 0.8634, 0.3735], ["Si", 0.875, 0.6251, 0.3822], ["Si", 0.9981, 0.2478, 0.3331], ["Si", 0.2465, 0.998, 0.3366], ["Si", 0.9995, 0.7503, 0.3377], ["Si", 0.2479, 0.4976, 0.3344], ["Si", 0.4946, 0.2453, 0.3352], ["Si", 0.7483, 0.997, 0.3343], ["Si", 0.5006, 0.7483, 0.3309], ["Si", 0.7548, 0.5044, 0.3354], ["Si", 0.125, 0.125, 0.2927], ["Si", 0.375, 0.375, 0.2927], ["Si", 0.125, 0.625, 0.2927], ["Si", 0.375, 0.875, 0.2927], ["Si", 0.625, 0.125, 0.2927], ["Si", 0.875, 0.375, 0.2927], ["Si", 0.625, 0.625, 0.2927], ["Si", 0.875, 0.875, 0.2927], ["Si", 0.0, 0.0, 0.2509], ["Si", 0.25, 0.25, 0.2509], ["Si", 0.0, 0.5, 0.2509], ["Si", 0.25, 0.75, 0.2509], ["Si", 0.5, 0.0, 0.2509], ["Si", 0.75, 0.25, 0.2509], ["Si", 0.5, 0.5, 0.2509], ["Si", 0.75, 0.75, 0.2509], ["Si", 0.125, 0.375, 0.2091], ["Si", 0.375, 0.125, 0.2091], ["Si", 0.125, 0.875, 0.2091], ["Si", 0.375, 0.625, 0.2091], ["Si", 0.625, 0.375, 0.2091], ["Si", 0.875, 0.125, 0.2091], ["Si", 0.625, 0.875, 0.2091], ["Si", 0.875, 0.625, 0.2091], ["Si", 0.0, 0.25, 0.1673], ["Si", 0.25, 0.0, 0.1673], ["Si", 0.0, 0.75, 0.1673], ["Si", 0.25, 0.5, 0.1673], ["Si", 0.5, 0.25, 0.1673], ["Si", 0.75, 0.0, 0.1673], ["Si", 0.5, 0.75, 0.1673], ["Si", 0.75, 0.5, 0.1673], ["Si", 0.125, 0.125, 0.1255], ["Si", 0.375, 0.375, 0.1255], ["Si", 0.125, 0.625, 0.1255], ["Si", 0.375, 0.875, 0.1255], ["Si", 0.625, 0.125, 0.1255], ["Si", 0.875, 0.375, 0.1255], ["Si", 0.625, 0.625, 0.1255], ["Si", 0.875, 0.875, 0.1255], ["Si", 0.0009, 0.0054, 0.0845], ["Si", 0.2497, 0.2471, 0.0817], ["Si", 0.0042, 0.4969, 0.0842], ["Si", 0.2529, 0.7469, 0.0841], ["Si", 0.4924, 0.0103, 0.0838], ["Si", 0.7433, 0.2562, 0.0827], ["Si", 0.5035, 0.5012, 0.0816], ["Si", 0.7464, 0.7485, 0.085], ["Si", 0.1235, 0.371, 0.0403], ["Si", 0.3744, 0.1307, 0.0349], ["Si", 0.1315, 0.8792, 0.0448], ["Si", 0.381, 0.6297, 0.0401], ["Si", 0.6255, 0.3804, 0.0349], ["Si", 0.8742, 0.1337, 0.0442], ["Si", 0.6191, 0.8812, 0.0474], ["Si", 0.8763, 0.6219, 0.0449], ["Si", 0.9744, 0.268, 0.9986], ["Si", 0.2675, 0.9735, 0.9981], ["Si", 0.9731, 0.7814, 0.0106], ["Si", 0.265, 0.4873, 0.0025], ["Si", 0.4744, 0.284, 0.9911], ["Si", 0.7597, 0.9898, 0.0086], ["Si", 0.487, 0.7847, 0.0016], ["Si", 0.7839, 0.4876, 0.9978], ["O", 0.6792, 0.2725, 0.5526], ["O", 0.2538, 0.759, 0.8261], ["O", 0.0871, 0.6184, 0.6606], ["Si", 0.8491, 0.1082, 0.7674], ["Si", 0.5539, 0.0372, 0.4961], ["O", 0.0923, 0.3548, 0.831], ["O", 0.2813, 0.509, 0.5351], ["O", 0.7132, 0.7651, 0.6244], ["O", 0.9645, 0.8039, 0.6163], ["Si", 0.4482, 0.0273, 0.7623], ["O", 0.4494, 0.2498, 0.657], ["O", 0.8706, 0.3715, 0.429], ["O", 0.3356, 0.0962, 0.6059], ["O", 0.8657, 0.8817, 0.0003], ["O", 0.1272, 0.5063, 0.8862], ["O", 0.3142, 0.7573, 0.5398], ["O", 0.2333, 0.64, 0.7534], ["Si", 0.4777, 0.986, 0.8614], ["Mg", 0.7116, 0.9069, 0.8227], ["O", 0.7158, 0.0652, 0.6669], ["Si", 0.0756, 0.0745, 0.9313], ["Si", 0.0712, 0.2198, 0.6706], ["O", 0.4425, 0.1666, 0.7436], ["O", 0.6229, 0.969, 0.8704], ["O", 0.5137, 0.7455, 0.6769], ["O", 0.6792, 0.6643, 0.7273], ["Mg", 0.699, 0.671, 0.5148], ["O", 0.0369, 0.3663, 0.755], ["Si", 0.6268, 0.4098, 0.5459], ["Mg", 0.2856, 0.32, 0.8307], ["Si", 0.811, 0.6114, 0.7401], ["Si", 0.9474, 0.8157, 0.9225], ["O", 0.2044, 0.1984, 0.7875], ["Si", 0.6871, 0.1282, 0.563], ["O", 0.187, 0.0099, 0.9569], ["Si", 0.4798, 0.235, 0.8954], ["Si", 0.3586, 0.7291, 0.8606], ["O", 0.9479, 0.9703, 0.464], ["O", 0.7949, 0.7982, 0.9237], ["O", 0.6524, 0.503, 0.8351], ["O", 0.3729, 0.5854, 0.5951], ["O", 0.486, 0.1614, 0.5037], ["O", 0.8168, 0.7782, 0.549], ["Si", 0.6079, 0.6443, 0.8435], ["Si", 0.7289, 0.1883, 0.8438], ["Si", 0.3309, 0.2345, 0.6254], ["O", 0.8801, 0.3787, 0.9826], ["Si", 0.327, 0.5185, 0.7482], ["O", 0.382, 0.8738, 0.4304], ["O", 0.6812, 0.7393, 0.8164], ["O", 0.2024, 0.5441, 0.9623], ["O", 0.6256, 0.6578, 0.8927], ["Mg", 0.8809, 0.3637, 0.7275], ["O", 0.554, 0.7051, 0.5509], ["O", 0.0584, 0.5039, 0.4609], ["Mg", 0.4205, 0.3056, 0.4799], ["Si", 0.4011, 0.4546, 0.5667], ["O", 0.6934, 0.041, 0.5212], ["O", 0.9566, 0.138, 0.6528], ["O", 0.8966, 0.8987, 0.8226], ["Si", 0.0347, 0.6693, 0.6192], ["Si", 0.7845, 0.4561, 0.8215], ["O", 0.9754, 0.1502, 0.7955], ["O", 0.8121, 0.2056, 0.7344], ["O", 0.0049, 0.3551, 0.6752], ["O", 0.0891, 0.8336, 0.7752], ["O", 0.6012, 0.2331, 0.8646], ["O", 0.7482, 0.5718, 0.9569], ["O", 0.8202, 0.1215, 0.875], ["Mg", 0.9717, 0.0418, 0.8545], ["Mg", 0.5855, 0.3652, 0.6424], ["O", 0.0231, 0.1891, 0.9585], ["O", 0.0135, 0.7466, 0.9622], ["O", 0.2675, 0.4366, 0.7113], ["O", 0.0248, 0.7595, 0.8865], ["O", 0.6135, 0.618, 0.4333], ["Mg", 0.8342, 0.8984, 0.5], ["O", 0.1912, 0.2467, 0.6418], ["O", 0.7618, 0.3004, 0.646], ["O", 0.7195, 0.5014, 0.5266], ["Mg", 0.5526, 0.1208, 0.694], ["O", 0.8965, 0.5995, 0.6067], ["O", 0.4191, 0.1008, 0.8864], ["O", 0.131, 0.6562, 0.5813], ["O", 0.4052, 0.8644, 0.8739], ["O", 0.8043, 0.1113, 0.5929], ["O", 0.7479, 0.7749, 0.4675], ["O", 0.7001, 0.0412, 0.9675], ["Mg", 0.6512, 0.8895, 0.6644], ["O", 0.3343, 0.4231, 0.7855], ["O", 0.594, 0.5266, 0.666], ["Si", 0.2642, 0.6358, 0.562], ["Mg", 0.1374, 0.6581, 0.9209], ["Si", 0.1639, 0.706, 0.7922], ["Mg", 0.0993, 0.4924, 0.7014], ["Si", 0.6878, 0.6921, 0.9354], ["O", 0.5787, 0.7467, 0.9634], ["O", 0.8988, 0.4989, 0.8496], ["O", 0.5689, 0.0835, 0.5893], ["O", 0.3121, 0.6547, 0.8994], ["O", 0.3456, 0.3368, 0.59], ["O", 0.562, 0.4572, 0.5904], ["O", 0.3792, 0.3388, 0.8821], ["O", 0.7863, 0.3081, 0.8212], ["Si", 0.9379, 0.8527, 0.7778], ["Si", 0.81, 0.1541, 0.6419], ["O", 0.4612, 0.6515, 0.8353], ["O", 0.7359, 0.0895, 0.8022], ["O", 0.4581, 0.5767, 0.7344], ["O", 0.4276, 0.4612, 0.45], ["O", 0.2521, 0.6783, 0.4574], ["Si", 0.0479, 0.4966, 0.8459], ["Mg", 0.7472, 0.0018, 0.9147], ["O", 0.3673, 0.3899, 0.9797], ["O", 0.8877, 0.728, 0.7571], ["O", 0.4658, 0.0145, 0.8116], ["O", 0.3761, 0.8754, 0.984], ["O", 0.5549, 0.9615, 0.7348], ["O", 0.8055, 0.4963, 0.7733], ["Mg", 0.2364, 0.5031, 0.4689], ["Mg", 0.2951, 0.4756, 0.9141], ["Si", 0.8354, 0.747, 0.5967], ["O", 0.4869, 0.9149, 0.5137], ["O", 0.518, 0.2483, 0.9435], ["Mg", 0.8736, 0.4569, 0.6464], ["O", 0.4829, 0.9846, 0.6585], ["O", 0.0751, 0.6, 0.8103], ["O", 0.3219, 0.9557, 0.7463], ["O", 0.2526, 0.3052, 0.4621], ["Mg", 0.164, 0.0345, 0.7534], ["O", 0.9572, 0.9687, 0.9246], ["Mg", 0.418, 0.8733, 0.7023], ["Si", 0.5586, 0.6224, 0.7014], ["Si", 0.4524, 0.811, 0.5462], ["O", 0.8737, 0.5345, 0.703], ["Mg", 0.2941, 0.2708, 0.7363], ["O", 0.5807, 0.0141, 0.4481], ["Mg", 0.5556, 0.649, 0.6131], ["Si", 0.4554, 0.011, 0.6103], ["O", 0.1065, 0.1069, 0.8849], ["O", 0.4425, 0.8746, 0.592], ["Si", 0.0717, 0.2708, 0.7897], ["O", 0.8982, 0.9737, 0.7494], ["O", 0.4851, 0.4057, 0.5268], ["O", 0.1174, 0.1234, 0.4337], ["O", 0.1338, 0.1584, 0.7111]]}, "definitions": "The barrier for holes is the channel's valence edge less the insulator's, and that for electrons is the insulator's conduction edge less the channel's. By our own rule, the glass's valence edge passes over one filled level for every 20 anions, which in oxides usually puts it 0.2 to 0.7 eV under the highest, and with nitrogen can put it further. Its conduction edge passes over up to as many empty levels that are spread over fewer than ten atoms.", "run_times": ["r²SCAN and HSE06 on the channel's crystal in our DFT code (8 atoms): 26 s on 16 vCPUs (Intel Xeon).", "melt, quench and vibrations of the glass with PET-MAD, 6 runs (117 atoms): 1,470 to 2,475 s each on 4 vCPUs (AMD EPYC, Intel Xeon).", "r²SCAN relaxation of the glass in our DFT code, 6 runs (117 atoms): 83 to 596 s each on 16 vCPUs (AMD EPYC, Intel Xeon).", "levels of the glass in our DFT code, once with HSE06 and twice with dielectric-dependent PBE0, 6 runs (117 atoms): 192 to 571 s each on 16 vCPUs (AMD EPYC, Intel Xeon).", "melt and quench of the insulator on the channel with PET-MAD, 10 runs (234 atoms): 640 to 1,475 s each on 16 vCPUs (AMD EPYC, Intel Xeon).", "r²SCAN relaxation of the stack in our DFT code, 10 runs (234 atoms): 103 to 280 s each on 16 vCPUs (AMD EPYC, Intel Xeon)."]}